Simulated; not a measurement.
{"formula": "Mn5TiO12", "space_group": "C2/m", "property": "dielectric response", "method": {"name": "r²SCAN+U+rVV10 (U = 1.7 eV on Mn and 1.4 eV on Ti) finite displacements for the vibrations and the Born charges, by forces and Berry phases, and HSE06 perturbation theory for the electronic permittivity, at 0 K, in its magnetic order", "program": "dft", "known_error": "In our tests of this method on magnetic insulators in which HSE06 gave a value, most of them with a U, the electronic permittivity was typically 5% from the measured one (12 crystals, whose mean errors reached 10%), and the static one typically 7% (15, many measured at room temperature, whose mean errors reached 21%), but no tested crystal was made of layers or chains."}, "notes": ["Perturbation theory here doesn't take r²SCAN with spin, so the electronic permittivity is HSE06's, on the same structure.", "The indices and the reflectance, at normal incidence, hold well below the gap and above the vibrations, and the polarisability is by Clausius and Mossotti's relation. A single permittivity is a mean over directions, and the single index and the reflectance follow from the mean electronic permittivity. The principal indices are listed lowest first, and the birefringence is their spread.", "Tensors have x along a and y in the plane of a and b, and a Born tensor is that of the atom at its site's listed position, with a row for each direction of the field. An element's sites are numbered in the structure's order.", "The listed frequencies are harmonic, at Γ and transverse, with each degenerate set given once. Stability away from Γ wasn't calculated.", "The remaining notes are on the crystal's structure and ground state.", "In our tests on oxides, the gap in r²SCAN with a U missed measured ones by 0.5 eV on average, and was about as often too wide as too narrow.", "r²SCAN+U+rVV10 can choose the wrong magnetic order, or give one to a crystal that really has none."], "structure": {"cell": {"a": 4.995, "b": 8.651, "c": 8.984, "beta": 100.67}, "sites": [["Mn", "2a", 0, 0, 0], ["Mn", "4g", 0, 0.3332, 0], ["Mn", "4h", 0, 0.1667, 0.5], ["Ti", "2d", 0, 0.5, 0.5], ["O", "4i", 0.1945, 0, 0.6085], ["O", "4i", 0.3689, 0, 0.1065], ["O", "8j", 0.1313, 0.1667, 0.8939], ["O", "8j", 0.2069, 0.3292, 0.6085]], "relaxed_in": "r²SCAN+U+rVV10 (U = 1.7 eV on Mn and 1.4 eV on Ti)", "starting_structure": "a calculated one from the Alexandria database"}, "values": {"static_permittivity": 17.5, "electronic_permittivity": 6.18, "ionic_permittivity": 11.3, "refractive_index": 2.49, "principal_refractive_indices": [1.722, 2.79, 2.79], "birefringence": 1.067, "reflectance_below_the_gap": 0.182, "electronic_polarisability_Å3_per_formula_unit": 28.8, "static_permittivity_tensor": [[23.7, 0, 0], [0, 23.7, 0], [0, 0, 5.21]], "electronic_permittivity_tensor": [[7.78, 0, 0], [0, 7.78, 0], [0, 0, 2.97]], "born_charges_e": [{"site": "Mn1", "mean": 4.22, "tensor": [[5.69, 0, 0.01], [0, 5.73, 0], [0.02, 0, 1.24]]}, {"site": "Mn2", "mean": 4.22, "tensor": [[5.72, 0, 0], [0, 5.7, 0], [-0.01, 0, 1.24]]}, {"site": "Mn3", "mean": 3.98, "tensor": [[5.29, 0, 0], [0, 5.29, 0], [0, 0, 1.36]]}, {"site": "Ti", "mean": 5.59, "tensor": [[7.35, 0, 0], [0, 7.35, 0], [0, 0, 2.06]]}, {"site": "O1", "mean": -2.27, "tensor": [[-2.92, 0, 0.06], [0, -3.09, 0], [-0.04, 0, -0.79]]}, {"site": "O2", "mean": -2.11, "tensor": [[-2.84, 0, 0], [0, -2.85, 0], [0, 0, -0.66]]}, {"site": "O3", "mean": -2.09, "tensor": [[-2.84, -0.02, 0], [0.01, -2.83, 0], [0, 0, -0.6]]}, {"site": "O4", "mean": -2.27, "tensor": [[-3.05, -0.07, -0.03], [-0.07, -2.96, 0.05], [0.02, -0.04, -0.79]]}], "infrared_active_frequencies_cm-1": [41, 41, 64, 80, 219, 328, 328, 370, 403, 404, 429, 429, 442, 464, 464, 468, 468, 478, 478, 568, 568, 581, 581, 598, 600, 610, 645], "permittivity_that_each_adds": [0.01, 0.01, 0.57, 0.03, 0.0, 1.95, 1.95, 0.0, 0.0, 0.0, 1.28, 1.31, 0.06, 1.82, 1.79, 0.01, 0.01, 0.19, 0.2, 0.0, 0.0, 0.0, 0.0, 0.0, 0.14, 0.0, 0.0], "other_optical_frequencies_cm-1": [219, 222, 393, 393, 403, 403, 441, 447, 468, 469, 476, 477, 529, 529, 533, 533, 576, 578, 584, 587, 588, 597, 610, 654], "highest_polar_longitudinal_frequency_cm-1": 728}, "ground_state": {"method": "r²SCAN+U+rVV10", "program": "dft", "energy_above_hull_meV_per_atom": 104, "magnetic_order": "ferromagnetic"}, "notes_on_the_results": {"notes": ["Light that passes straight through the layers has indices of 2.790 and 2.790, which differ by 0.000.", "For a field straight across the layers the static permittivity is 5.21. Of the 11.3 that the ions add to the mean permittivity, 1.95 comes from the vibration at 328 cm⁻¹ (kinetic energy 66% Ti and 32% O), 1.95 from that at 328 cm⁻¹ (66% Ti and 32% O) and 1.82 from that at 464 cm⁻¹ (66% O and 33% Mn). The lowest vibration that adds 0.1 or more is at 64 cm⁻¹ (80% Ti and 13% Mn), and adds 0.57. The polar vibrations' mean frequency, weighted by what each adds and taken over inverse squares, is 229 cm⁻¹. That leaves out those under 64 cm⁻¹, which together add only 0.02.", "The lowest optical vibration's kinetic energy is 54% Mn and 36% O, and the highest one's 100% O.", "The structure's symmetry forbids piezoelectricity.", "For comparison, the crystal was relaxed again and calculated wholly in PBEsol, with a U of 3.9 eV on Mn, without dispersion forces. Its volume there is 12.8% larger. Its gap on the k-mesh is then 1.81 eV. That gives a mean electronic permittivity of 6.41 and a static one of 16.5, with the lowest vibration at 15 cm⁻¹. That relaxation, and any run in PBEsol with phonons or Berry phases, count in this record's times, but not in its values."]}, "run_times": {"this_property": ["r²SCAN+U+rVV10 finite-difference Γ-point phonons with their ground state (18 atoms, 96 k-points, spin-polarised): 9.6 min on 16 vCPUs (Intel Xeon).", "r²SCAN+U+rVV10 single point with Berry-phase polarisation, 31 runs (18 atoms, 144 k-points, spin-polarised): 17 s to 3.0 min each on 16 vCPUs, summing to 22 min.", "HSE06 single point (18 atoms, 24 k-points, spin-polarised): 32 s on 16 vCPUs (Intel Xeon).", "HSE06 DFPT permittivity and Born charges with their ground state (18 atoms, 24 k-points, further k-points of its own for the field's response, spin-polarised): 7.1 min on 16 vCPUs (Intel Xeon).", "PBEsol+U single point (18 atoms, 48 k-points, spin-polarised): 16 s on 4 vCPUs (Intel Xeon).", "PBEsol+U relaxation, 3 runs (18 atoms, spin-polarised): from 12 s (50 k-points, 2 steps) to 30 s (48 k-points, 10 steps) on 16 vCPUs (Intel Xeon), summing to 61 s.", "PBEsol+U single point with band energies, 3 runs (18 atoms, 192 k-points, spin-polarised): from 18 s (bands at 79 k-points) to 31 s (bands at 51 k-points) on 16 vCPUs (Intel Xeon), summing to 78 s.", "PBEsol+U DFPT Γ-point phonons, permittivity and Born charges with their ground state (18 atoms, 75 k-points, further k-points of its own for the field's response, spin-polarised): 4.1 min on 16 vCPUs (Intel Xeon).", "Together these used 12 vCPU-hours."]}}